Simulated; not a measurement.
{"formula": "CsGdCoO3", "space_group": "Cmcm", "property": "magnetic ordering temperature, exchange couplings and magnons", "method": {"name": "r²SCAN linear response, with a classical Monte Carlo", "program": "The DFT code and UppASD 6.0.2"}, "notes": ["These values belong to the calculated collinear order, which may well not be the real one, and another order would have others.", "The spins are turned slightly, with all the electrons free to relax, and the energy is mapped on E = −Σ J e·e over pairs of unit vectors, so a positive J favours parallel spins.", "The response leaves out the U with which the crystal was relaxed.", "The Curie–Weiss temperature is much rougher than an ordering temperature, and can have the wrong sign where couplings compete.", "A coupling's neighbours are the number of such pairs that an atom of its first site has, on average.", "An element's sites are numbered as they come in the structure.", "The remaining notes are on the crystal's structure and ground state.", "In our tests on oxides, the gap in r²SCAN with a U missed measured ones by 0.5 eV on average, and was about as often too wide as too narrow.", "r²SCAN+U can choose the wrong magnetic order, or give one to a crystal that really has none."], "caution": "The crystal's structure or ground state is in some doubt; see the notes after the results.", "structure": {"cell": {"a": 3.608, "b": 13.264, "c": 9.322}, "sites": [["Cs", "4c", 0, 0.2725, 0.25], ["Gd", "4a", 0, 0, 0], ["Co", "4c", 0, 0.5471, 0.25], ["O", "4c", 0, 0.9704, 0.25], ["O", "8f", 0, 0.3974, 0.5595]], "relaxed_in": "r²SCAN+U (U = 2.3 eV on Co)", "starting_structure": "a calculated one from the Open Quantum Materials Database"}, "values": {"curie_temperature_K": 31, "mean_field_temperature_K": 98, "curie_weiss_temperature_K": -122, "model_keeps_the_order": true, "magnon_bandwidth_meV": null, "mean_spins_with_what_they_induce_μB": {"Gd": 6.98, "Co": 2.98}, "chief_couplings": [{"pair": "Gd–Co", "distance_Å": 3.01, "neighbours": 4, "spins": "opposed", "J_meV": -8.9}, {"pair": "Gd–Gd", "distance_Å": 3.61, "neighbours": 2, "spins": "parallel", "J_meV": -1.5}, {"pair": "Co–Co", "distance_Å": 3.61, "neighbours": 2, "spins": "parallel", "J_meV": -7.4}, {"pair": "Co–Co", "distance_Å": 4.83, "neighbours": 2, "spins": "parallel", "J_meV": -2.1}, {"pair": "Co–Co", "distance_Å": 8.56, "neighbours": 4, "spins": "parallel", "J_meV": -0.03}]}, "ground_state": {"method": "r²SCAN+U", "program": "dft", "energy_above_hull_meV_per_atom": 32, "magnetic_order": "ferrimagnetic", "kind_of_order_is_decided_in_this_method": false}, "notes_on_the_results": {"notes": ["In this calculation it is an insulator, with a gap of 0.42 eV. That is judged on a k-mesh, between whose points so narrow a gap may close. The moments on O1 (0.17 μB) and O2 (0.11 μB) count as induced, and not as spins. Induced moments are by Hirshfeld's partitioning.", "All of one atom's couplings add up to: Gd +32.3, Co +16.7 meV. In such a sum each counts as positive where it favours this order. The model fades them out between 7 and 14 Å, and each sum is of the faded ones, though the chief couplings are given whole. In the model, parallel spins lie 36 meV per spin above this order, with the structure held.", "Cooled in UppASD, the model ends in a spiral or canted state, 0.03 meV per spin below this order. That gain is only 0.3% of the cooled state's energy. In that state the Gd–Co pairs at 3.01 Å that are opposed in this order have a mean cosine of −0.94, and the Co–Co pairs at 3.61 Å that are parallel in this order have a mean cosine of +0.77. That is so near to this order that it counts as the same. But the DFT code, with all the couplings that its k-mesh gives and none faded out, warned that the order is unstable. So it is doubtful that the order holds, though the model keeps it.", "In one direction its order has next to no stiffness, since its layers or chains are hardly coupled or since couplings cancel, and a lone layer or chain of such spins never quite orders. So the Monte Carlo's figure is only an estimate: the temperature at which the order spreads across the finite sample that was simulated, or across one of its layers. Whether and where the real crystal orders would depend on its anisotropy and on quantum fluctuations, which are left out. Couplings that oppose this order cancel 32% of those that favour it. The Monte Carlo's figure is sensitive to errors in that share. In a ferrimagnet the Curie–Weiss temperature describes only the susceptibility far above the transition, and says little about the transition itself.", "Since this order isn't stable in the model, it has no magnons.", "The response is on a k-mesh of 144 points, with a smearing of 0.05 eV.", "With the same couplings, quantum spins that all had one S would have mean-field and Curie–Weiss temperatures (S + 1)/S times as large as these classical ones. But the model's moments differ in size, and if the real spins do too, no such factor holds.", "The remaining notes are on the crystal's structure and ground state.", "The magnetic order is undecided, since the lowest states are too close to rank with confidence."]}, "run_times": {"this_property": ["r²SCAN single point (12 atoms, 80 k-points, spin-polarised, light settings): 49 s on 4 vCPUs (Intel Xeon).", "r²SCAN single point with exchange couplings (12 atoms, 144 k-points, spin-polarised): 9.2 min on 4 vCPUs (Intel Xeon).", "UppASD, classical Heisenberg Monte Carlo temperature scan with the model's ground state (4 spins and 384 couplings per cell, supercells of some thousands of spins): 3.8 min on 2 vCPUs (AMD EPYC).", "Together these used 48 vCPU-minutes."]}}